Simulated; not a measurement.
{"property": "adsorption energy", "adsorbate": "SF4", "adsorbate_name": "sulfur tetrafluoride", "adsorbate_formula": "F4S", "surface": "bare CoSi₂(111), ending in a Si–Co–Si trilayer", "series": ["Adsorption of fluorinating gases on bare CoSi₂(111), ending in a Si–Co–Si trilayer, changing the gas", "Adsorption of compounds of S on bare CoSi₂(111), ending in a Si–Co–Si trilayer, changing the ligands", "Adsorption of the compounds MF4 on bare CoSi₂(111), ending in a Si–Co–Si trilayer, changing the central atom M", "Adsorption of SF4 on bare silicides and aluminides, changing the compound"], "definition": "The energy of the slab with one adsorbate, less those of the relaxed clean slab and the free adsorbate, so that a negative one means binding. It has no zero-point, thermal or spin–orbit term.", "method": "Plane-wave PAW DFT, with a dipole correction and Gaussian smearing of 0.2 eV, extrapolated to none. r²SCAN+rVV10 relaxed the slabs at a cutoff of 570 eV with a shifted 3×3 mesh. rev-vdW-DF2 and vdW-DF2 each relaxed the lowest structure and its references again, with no search of its own (so a looser form may be lower in it) and with the slab scaled to its own lattice, at 510 eV (570 for vdW-DF2). The free adsorbate is in a box, at Γ with 0.01 eV of smearing. The DFT code's cutoffs are the middle of a smooth edge, and its single points have its search for lower electronic states. The slab's runs have no spin.", "slab": "The slab was cut from the bulk crystal, with 3 Si–Co–Si trilayers. The lowest is held at the bulk's places. Its cell has 54 Si and 27 Co, and one adsorbate on one side, which is 0.91 per nm².", "search": "The learned potential PET-MAD with D3 and another learned potential proposed poses from 208 starts and 48 further moves. DFT took a few steps in 13 trials, and went on to relax 9. The search was for the whole molecule, and didn't look for its reactions, whose products may lie much lower. Starts were put in contact, so a barrier may lie between the gas and a structure here.", "known_errors": "This sort of face wasn't checked against measurements. On others r²SCAN+rVV10 mostly bound small adsorbates too strongly, with mean errors of 23% for atoms, radicals and CO on bare metals, 31% for other molecules there and 41% on bare conducting compounds. Against the RPA on its own structures, on Cu, Ru, Mo and TiN, r²SCAN+rVV10 bound molecules more strongly by 0.42 eV on average (44%, in 38 cases), and atoms and radicals by 0.45 eV (12%, in 17). rev-vdW-DF2 did so by 21% and 13%. In 70 random cases, two searches that were at least as thorough as this one differed by over 0.05 eV in five (by up to 1.2 eV, or about 50%), and in a sixth only one of them found a minimum with the molecule whole. So a lower structure is missed in a few per cent or more. In 25 cases, 1.3 to 2 times the area moved the energy by 0.02 eV on average (1%), and 0.19 at most. On ten metallic faces two more held layers moved CO's and O's energies by 0.06 eV on average (2%), and by 0.13 at most.", "adsorption_energy_eV": {"r²SCAN+rVV10": -0.29, "rev-vdW-DF2": -0.25, "vdW-DF2": -0.28}, "agreement": "The 3 functionals agree on the sign. They span 0.04 eV, or 14% of r²SCAN+rVV10's value.", "lower_product_from_another_start": {"about": "So in r²SCAN+rVV10 the whole adsorbate is at best metastable. The barrier to this wasn't calculated and may be high, and other products may lie lower.", "binding": "It is split into FS (bonded to the surface's Co and Si) and 3 × F (bonded to the surface's Si). Within the adsorbate 3 S–F bonds opened.", "energy_from_the_same_zero_eV": {"r²SCAN+rVV10": -7.48, "rev-vdW-DF2": -6.76, "vdW-DF2": -6.76}}, "in_r²SCAN+rVV10": {"geometry": {"about": "A bond here is a distance within 0.4 Å of the sum of two covalent radii, or 0.3 Å with H.", "binding": "No atom of it is within bonding distance of the surface, and it has no ordinary hydrogen bond.", "pair_that_comes_nearest_to_a_bond_ang": {"adsorbate S to surface Si": 3.58}, "height_of_its_lowest_S_over_the_outermost_Si_ang": 3.06, "its_most_changed_bonds_free_and_adsorbed_ang": {"S–F": [[1.662, 1.676], [1.663, 1.671], [1.562, 1.564], [1.562, 1.562]]}, "largest_move_in_the_slab_but_for_H_ang": {"Si": 0.02}, "shortest_distance_to_its_periodic_images_ang": 7.98}, "parts_of_the_energy_eV": {"straining_the_slab": 0.0, "straining_the_adsorbate": 0.0, "joining_the_two_in_those_shapes": -0.29}, "rVV10's_term_within_the_whole_eV": -0.19, "bader_charges_e": {"net_on_the_adsorbate's_atoms": -0.08}, "dipole_of_the_free_adsorbate_debye": 0.59, "work_function_clean_and_covered_eV": [5.33, 5.51], "vibrations": {"about": "Harmonic and unscaled. The slab is fixed. Modes against the surface are rough, and those under 100 cm⁻¹ aren't listed.", "free_per_cm": [860, 828, 718, 537, 518, 509, 451, 339, 217], "adsorbed_per_cm": [837, 819, 661, 522, 511, 504, 444, 339, 226], "change_of_zero_point_energy_on_adsorption_eV": 0.0}, "structure": {"about": "In Å, from the slab's nearest atom, with z along the outward normal.", "cell_ang": [[11.259, 0.0, 0.0], [-5.629, 9.75, 0.0], [0.0, 0.0, 29.0]], "adsorbate": ["S 1.99 -0.44 3.07", "F 2.23 1.06 3.42", "F 1.86 -1.05 4.51", "F 3.64 -0.67 3.21", "F 0.35 -0.12 3.14"], "nearest_atoms_of_the_slab": ["Si 0.00 0.00 0.00", "Si 3.77 0.00 0.00", "Co 1.89 1.08 -0.63", "Si 1.88 3.24 0.02", "Co 3.76 -2.17 -0.66", "Si 1.88 -3.25 0.01", "Co 0.01 -2.17 -0.65", "Co -1.87 1.08 -0.65", "Si 1.89 -1.09 -1.44", "Si 5.63 -3.25 0.01"]}}, "as_the_other_functionals_relaxed_it": {"rev-vdW-DF2": {"lattice_longer_by_percent": 0.8, "distance_from_its_S_to_Si_ang": 3.59}, "vdW-DF2": {"lattice_longer_by_percent": 3.1, "distance_from_its_S_to_Si_ang": 3.54}}, "orbital_levels_from_the_vacuum_eV": {"about": "An empty level within 1.2 eV of the vacuum is left out.", "r²SCAN+rVV10": {"free_adsorbate": {"highest_filled": -8.72, "lowest_empty": -3.04}}}, "runs_below": "They are those on the slab with its adsorbate, and any that ran out of memory. The references' had like inputs, and are left out with their warnings. The first steps were stopped after six on purpose, which the DFT code can call a failure.", "run_times": ["relaxations with a learned potential, and not DFT (86 atoms): 19 s on one shared H100.", "search for poses with the learned potential PET-MAD-S 1.6.0 and D3 (86 atoms): 1,122 s on 16 vCPUs (Intel Xeon).", "r²SCAN+rVV10 first steps from several poses in the DFT code, 4 runs (86 atoms): 556 to 1,800 s each on 8 vCPUs (AMD EPYC, Intel Xeon).", "r²SCAN+rVV10 relaxation, 8 runs (86 atoms): 161 to 1,378 s each on 8 vCPUs (AMD EPYC, Intel Xeon).", "r²SCAN+rVV10 forces at displaced structures, for vibrations, in the DFT code (86 atoms): 3,276 s on 8 vCPUs (AMD EPYC).", "r²SCAN+rVV10 single point, 4 runs (86 atoms): 360 to 562 s each on 8 vCPUs (AMD EPYC, Intel Xeon).", "rev-vdW-DF2 relaxation, 2 runs (86 atoms): 246 to 926 s each on 8 vCPUs (AMD EPYC, Intel Xeon).", "rev-vdW-DF2 single point, 2 runs (86 atoms): 61 to 234 s each on 8 vCPUs (AMD EPYC, Intel Xeon).", "vdW-DF2 relaxation, 2 runs (86 atoms): 430 to 880 s each on 8 vCPUs (AMD EPYC).", "vdW-DF2 single point, 2 runs (86 atoms): 82 to 106 s each on 8 vCPUs (AMD EPYC)."]}